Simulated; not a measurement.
{"formula": "La4S2Br3", "space_group": "P-3m1", "property": "Bader charges", "method": {"name": "r²SCAN+rVV10, with Bader's analysis of the density", "program": "our DFT code", "known_error": "In our tests on over 100 crystals, our DFT code's and VASP's mean charges of an element differed by 0.01 e in the median, and by about 0.3 e at most, in perchlorates, where our DFT code's match a calculation with all the electrons."}, "notes": ["Sites are numbered by element in the order of the structure's list, and are given only where an element's atoms differ by 0.05 e or more.", "A Bader charge is not an oxidation state: in a salt it's usually smaller, and in an alloy it also counts how the atoms share the space.", "Our own script averages the atoms' charges, and gives any maximum of the density on a bond between two like atoms of a non-metal or metalloid to those atoms.", "Electrons between the atoms, as in an electride, count as an atom's unless the density has a maximum there."], "structure": {"cell": {"a": 4.182, "c": 17.093}, "sites": [["La", "2c", 0, 0, 0.3005], ["La", "2d", "1/3", "2/3", 0.1196], ["S", "2d", "1/3", "2/3", 0.7897], ["Br", "1a", 0, 0, 0], ["Br", "2d", "1/3", "2/3", 0.4113]], "relaxed_in": "r²SCAN+rVV10", "starting_structure": "a calculated one from the Alexandria database"}, "values": {"mean_charges_e": {"La": 1.47, "S": -1.71, "Br": -0.82}, "charges_of_unlike_sites_e": {"La1": 1.6, "La2": 1.35, "Br1": -0.99, "Br2": -0.74}, "mean_basin_volumes_Å3": {"La": 23.9, "S": 27.3, "Br": 36.2}}, "ground_state": {"method": "r²SCAN+rVV10", "program": "our DFT code", "energy_above_hull_meV_per_atom": 18, "magnetic_order": "none"}, "run_times": {"this_property": ["Our DFT code, r²SCAN+rVV10 single point with Bader charges (9 atoms, 441 k-points): 12 s on 16 vCPUs (Intel Xeon)."]}}